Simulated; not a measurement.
{"formula": "HfTaMnRu", "space_group": "P4mm", "property": "electric field gradients and quadrupole couplings", "method": {"name": "r²SCAN", "program": "dft", "known_error": "In our tests on 74 crystals, 83 quadrupole couplings of various elements lay typically 10% from the measured ones, and within 25% four times in five, though small ones can be far off."}, "notes": ["The gradients are for atoms at rest. Vzz is the tensor's principal value of largest size. A coupling is the size of eQVzz/h, for the isotope's tabulated quadrupole moment Q (Stone, IAEA, INDC(NDS)-0833, 2021).", "Spin–orbit coupling is left out, which can move the gradients at and beside Hf and Ta. In our tests it moved some heavy elements' by next to nothing, and Bi's in Bi₂Se₃ by over half."], "caution": "Some of these results are doubtful; see the notes after them.", "values": {"sites": {"Hf": {"Vzz_1e21_V_per_m2": -1.33, "asymmetry": 0.0, "isotope": "177Hf", "quadrupole_coupling_size_MHz": 108, "highest_NQR_line_MHz": 23.2}, "Ta": {"Vzz_1e21_V_per_m2": null}, "Mn": {"Vzz_1e21_V_per_m2": 1.0, "asymmetry": 0.0, "Vzz_axis": "along c", "isotope": "55Mn", "quadrupole_coupling_size_MHz": 7.98, "highest_NQR_line_MHz": 2.39}, "Ru": {"Vzz_1e21_V_per_m2": -0.58, "asymmetry": 0.0, "isotope": "101Ru", "quadrupole_coupling_size_MHz": 6.5, "highest_NQR_line_MHz": 1.95}}}, "structure": {"cell": {"a": 3.135, "c": 6.318}, "sites": [["Hf", "1a", 0, 0, 0], ["Ta", "1a", 0, 0, 0.4826], ["Mn", "1b", 0.5, 0.5, 0.2547], ["Ru", "1b", 0.5, 0.5, 0.7342]], "relaxed_in": "r²SCAN", "starting_structure": "a calculated one from the Alexandria database"}, "ground_state": {"method": "r²SCAN", "program": "dft", "energy_above_hull_meV_per_atom": 91, "magnetic_order": "none"}, "notes_on_the_results": {"notes": ["In 10²¹ V/m², Vzz comes out as +0.08 (asymmetry 0.00) at Ta. That isn't given as a value, since it changes much with the k-points.", "By Löwdin's projections, Mn's d orbitals hold 6.00 electrons, and dxy + dx²−y² − (dxz + dyz)/2 − dz² is −0.04, with z along the axis of Vzz. These counts move charge from anions to cations, so they compare only between sites with like neighbours, and to about 0.03 electron. A positive imbalance makes Vzz more positive, but uneven p orbitals, which aren't counted, often outweigh it.", "At Hf and Ru, a coarser mesh of k-points may change the gradient by up to a quarter, or by 0.04 × 10²¹ V/m² where it is small."]}, "run_times": {"this_property": ["r²SCAN single point with electric field gradients (4 atoms, 15,552 k-points): 48 s on 16 vCPUs (Intel Xeon).", "r²SCAN single point with electric field gradients (4 atoms, 6,084 k-points): 1.7 min on 4 vCPUs (Intel Xeon).", "r²SCAN single point (4 atoms, 3,388 k-points): 64 s on 4 vCPUs (Intel Xeon).", "Together these used 24 vCPU-minutes."]}}